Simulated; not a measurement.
{"formula": "Rb2YbNb2O7", "space_group": "I4/mmm", "property": "relaxed structure and formation energy", "method": {"name": "r²SCAN", "program": "dft", "known_error": "On oxides and halides in our tests, it missed measured formation enthalpies by 0.07 eV per atom and volumes by 1% on average. Its competing phases and elements may have used any of our builds. Put on one zero, their energies agreed within 0.13 meV per atom in nine of ten, but about one magnetic run in fifty ended in another state."}, "notes": ["A learned potential took the relaxation's first steps, and DFT finished it. No distortion of lower symmetry was looked for, except any that an order of spins or orbitals brings, so the crystal may be unstable against one.", "The values with spin–orbit coupling rest on a further run, with no atom moved and the spins started along c. All the others leave it out.", "The hull is built from a list of measured and predicted phases of these elements, in the same method. Most of those were relaxed by a learned potential and then loosely by DFT, which in a few left the potential's cell as it was.", "In our tests the cohesive energies of 22 transition metals missed by 0.4 eV per atom on average, and a compound carries its elements' errors in proportion.", "A label such as O1 counts that element's sites, in the structure's order.", "The formation energy is relative to bcc Rb, fcc Yb, bcc Nb and O₂ molecules.", "r²SCAN binds trivalent Yb too weakly, by about 0.6 eV for each Yb atom beyond its usual error, and divalent YbCl₂ by 0.4, in our tests against measurement. It also puts Yb's filled 4f levels too high, which narrows the gap of a compound of divalent Yb or closes it.", "Without a U, r²SCAN can turn an insulating oxide or halide with moments into a metal.", "r²SCAN can give a metal moments that are too large, or that the real one lacks, and can choose the wrong order."], "caution": "Some of these results are doubtful; see the notes after them.", "structure": {"cell": {"a": 3.992, "c": 22.347}, "sites": [["Rb", "4e", 0, 0, 0.1917], ["Yb", "2a", 0, 0, 0], ["Nb", "4e", 0, 0, 0.4085], ["O", "2b", 0, 0, 0.5], ["O", "4e", 0, 0, 0.3255], ["O", "8g", 0, 0.5, 0.0802]], "relaxed_in": "r²SCAN", "before_relaxation": {"source": "a calculated one from the Alexandria database", "space_group": "I4/mmm", "cell": {"a": 4.028, "c": 22.709}, "sites": [["Rb", "4e", 0, 0, 0.191], ["Yb", "2a", 0, 0, 0], ["Nb", "4e", 0, 0, 0.4096], ["O", "2b", 0, 0, 0.5], ["O", "4e", 0, 0, 0.3263], ["O", "8g", 0, 0.5, 0.0798]]}}, "values": {"formation_energy_eV_per_atom": -2.826, "energy_above_hull_meV_per_atom": 24, "cohesive_energy_eV_per_atom": 5.85, "band_gap_eV": 0.0, "states_at_fermi_level_per_eV_per_atom": null, "unenhanced_sommerfeld_coefficient_mJ_per_K2_per_mol_of_atoms": null, "density_g_per_cm3": 5.99, "volume_Å3_per_atom": 14.84, "magnetic_order": "ferromagnetic", "kind_of_order_is_decided_in_this_method": false, "net_moment_μB_per_formula_unit": 0.27, "formation_energy_with_spin_orbit_eV_per_atom": -2.826, "band_gap_with_spin_orbit_eV": 0.0, "states_at_fermi_level_with_spin_orbit_per_eV_per_atom": null, "dimensions_of_bonding": 3, "is_polar": false, "nearest_neighbours_Å": {"Nb–O": 1.85, "Yb–O": 2.68, "Rb–O": 2.85}, "neighbours": {"Rb": "9 O (4 at 2.85, 1 at 2.99 and 4 at 3.19 Å)", "Yb": "12 O (8 at 2.68 and 4 at 2.82 Å) [YbO₁₂ cuboctahedron]", "Nb": "6 O (1 at 1.85, 4 at 2.01 and 1 at 2.04 Å) [NbO₆ octahedron, uneven bonds, angles 83 to 97°]", "O1": "2 Nb at 2.04 Å (180° apart) and 4 Yb at 2.82 Å", "O2": "1 Nb at 1.85 Å and 5 Rb (4 at 2.85 and 1 at 2.99 Å)", "O3": "2 Nb at 2.01 Å (166° apart), 2 Yb at 2.68 Å and 2 Rb at 3.19 Å"}, "shortest_distances_of_other_pairs_Å": {"Yb–Nb": 3.48, "Rb–Nb": 3.6, "Rb–Rb": 3.84, "Yb–Yb": 3.99, "Nb–Nb": 3.99}, "lowest_mixture_of_other_formulas": [{"formula": "RbNbO3", "space_group": "P-1", "share_of_atoms": 0.521, "formation_energy_eV_per_atom": -2.728, "structure_is_from": "the Materials Project"}, {"formula": "Yb3NbO6", "space_group": "R-3", "share_of_atoms": 0.278, "formation_energy_eV_per_atom": -3.395, "structure_is_by_analogy": true}, {"formula": "Rb3NbO4", "space_group": "Pnma", "share_of_atoms": 0.139, "formation_energy_eV_per_atom": -2.359, "structure_is_from": "Alexandria"}, {"formula": "Rb3Nb5O10", "space_group": "Amm2", "share_of_atoms": 0.062, "formation_energy_eV_per_atom": -2.537, "structure_is_from": "our own calculations"}], "energy_above_that_mixture_meV_per_atom": 24}, "notes_on_the_results": {"notes": ["Through its 12 O, Yb shares faces with 4 Yb and 8 Nb, and corners with 4 Yb. Through its 6 O, Nb shares faces with 4 Yb, and corners with 5 Nb (Nb–O–Nb 166 to 180°). That count leaves out Rb.", "Another structure of this formula, one built by analogy with a form of Rb₂LaNb₂O₇, in space group Cmcm, lies 19 meV per atom below the crystal. That structure has a formation energy of −2.845 eV per atom and 14.7 Å³ per atom, and is listed with 24 atoms in its primitive cell. On its own mesh of k-points, that structure's gap is zero in r²SCAN (a full calculation may find another magnetic order, and a gap that differs by about 1 eV).", "The magnetic order is undecided, since the lowest states are too close to rank with confidence.", "Spin–orbit coupling takes its largest spin moment from 0.28 to 0.18 μB.", "No value is given for the states at the Fermi level or the Sommerfeld coefficient, since the states vary too steeply with energy there for an average to describe them."]}, "run_times": {"relaxation_and_ground_state": ["The learned potential PET-MAD, first guess at the structure, which DFT may not use (12 atoms): 14 s on 4 vCPUs (Intel Xeon).", "r²SCAN single point, 3 runs (12 atoms): from 12 s (49 k-points, spin-polarised) to 34 s (200 k-points, spin-polarised, light settings) on 4 vCPUs (Intel Xeon), summing to 64 s.", "r²SCAN single point, 4 runs (spin-polarised): from 14 s (24 atoms, 100 k-points, light settings) to 70 s (24 atoms, 400 k-points) on 16 vCPUs (Intel Xeon), summing to 2.2 min.", "r²SCAN relaxation, 3 runs (12 atoms, spin-polarised): from 22 s (243 k-points, 7 steps) to 27 s (240 k-points, 7 steps) on 16 vCPUs (Intel Xeon), summing to 74 s.", "r²SCAN single point, 9 runs (spin-polarised, light settings): from 50 s (12 atoms, 100 k-points) to 11 min (24 atoms, 50 k-points) on 4 vCPUs (Intel Xeon), summing to 24 min.", "r²SCAN single point, 2 runs (24 atoms, 64 k-points, spin-polarised, light settings): 12 to 28 s each on 16 vCPUs.", "r²SCAN single point with band energies (12 atoms, 560 k-points, bands at 206 k-points, spin-polarised): 33 s on 16 vCPUs (Intel Xeon).", "r²SCAN single point with density of states (12 atoms, 144 k-points, 1,152-point k-mesh for the density of states, spin-polarised): 24 s on 16 vCPUs (Intel Xeon).", "r²SCAN+SOC single point with density of states (12 atoms, 144 k-points, 1,152-point k-mesh for the density of states): 1.8 min on 16 vCPUs (Intel Xeon).", "Together these used 3.5 vCPU-hours."]}}